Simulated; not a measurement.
{"formula": "Sc2Co5SiB2", "space_group": "P4/mbm", "property": "plasma frequency and Fermi velocity", "method": {"name": "r²SCAN", "program": "The DFT code and BoltzTraP2 26.3.1", "known_error": "In our tests on 28 metals, its plasma frequencies missed the measured ones by 13% in the median and were mostly too high, most of all in the magnets Fe and FeSn, at 1.7 and 2.6 times the measured."}, "notes": ["BoltzTraP2 interpolated the bands from 120 irreducible k-points. The sums over the Fermi surface are at 300 K, without spin–orbit coupling. The plasma frequency is Drude's, unscreened. All electrons are taken to have one mean free path λ, which isn't calculated. Correlations that make electrons heavier are left out.", "These are the figures of the magnetic order that is given, and can change much with that order."], "caution": "The crystal's structure or ground state is in some doubt; see the notes after the results.", "values": {"plasma_frequency_eV": 2.69, "rms_fermi_velocity_1e5_m_per_s": 3.38, "resistivity_times_mean_free_path_1e-16_ohm_m2": 26.4, "lowest_plasma_frequency_eV": 2.06, "highest_plasma_frequency_eV": 3.64, "resistivity_times_mean_free_path_along_best_axis_1e-16_ohm_m2": 16.6, "resistivity_times_mean_free_path_along_worst_axis_1e-16_ohm_m2": 37.5, "spin_polarisation_of_current_percent": 93}, "structure": {"cell": {"a": 8.634, "c": 2.883}, "sites": [["Sc", "4g", 0.176, 0.676, 0], ["Co", "2c", 0, 0.5, 0.5], ["Co", "8j", 0.0682, 0.2164, 0.5], ["Si", "2a", 0, 0, 0], ["B", "4g", 0.3788, 0.8788, 0]], "relaxed_in": "r²SCAN", "starting_structure": "a calculated one from the Alexandria database"}, "ground_state": {"method": "r²SCAN", "program": "dft", "energy_above_hull_meV_per_atom": 0, "magnetic_order": "ferromagnetic", "kind_of_order_is_decided_in_this_method": false}, "notes_on_the_results": {"notes": ["The plasma frequency is 2.06 eV in the ab plane and 3.64 along c, with a root mean square of 2.69.", "The resistivity times λ is 37.5 × 10⁻¹⁶ Ω m² in the ab plane and 16.6 along c, with a harmonic mean of 26.4.", "The mean plasma frequency is 2.64 eV for the majority spin and 0.50 eV for the minority spin, which add in squares. In these sums the two spins have 0.19 and 0.07 states per eV and atom, with root-mean-square velocities of 3.89 and 1.20 × 10⁵ m/s. With one relaxation time, the current's spin polarisation is 93%, in favour of the majority spin.", "The remaining notes are on the crystal's structure and ground state.", "The magnetic order is undecided, since the lowest states are too close to rank with confidence. DFT often gives a metal weak moments that the real one lacks, so this one's may not be real."]}, "run_times": {"this_property": ["r²SCAN single point with band energies, 3 runs (20 atoms, 384 k-points, spin-polarised): from 31 s (bands at 54 k-points) to 77 s (bands at 320 k-points) on 16 vCPUs (AMD EPYC), summing to 2.5 min.", "BoltzTraP2, band interpolation and Boltzmann transport, 2 runs (20 atoms, 20 bands): 5 s (54 irreducible k-points) and 5 s (120 irreducible k-points) on 4 vCPUs (AMD EPYC).", "Together these used 41 vCPU-minutes."]}}